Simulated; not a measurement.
{"step": "AlBr3* → AlBr2* + Br*", "face": "γ-TiAl(110)", "about": "Part of a network of reactions for the thermal atomic layer deposition of TiAl on itself. The slab was cut from the crystal at rev-vdW-DF2's lattice (a = 2.808, c = 4.064 Å), and is 8.4 Å thick, with its lowest 57% of atoms held and Al outermost. Its indices are those of the usual four-atom cell, whose a is √2 times that one. In rev-vdW-DF2 it had the lowest surface energy, by only 1 to 3%, of 8 endings of 5 low-index faces that aren't polar, each in its smallest cell, at chemical potentials midway between those of the film's equilibria with its two neighbouring solids. In rev-vdW-DF2's tests of this slab with Cl, CO and an adatom, a finer k-mesh than the energies' moved an energy of adsorption by up to 0.02 eV (1.3%), a wider cell (where the site was the same) by 0.02 eV (1.4%), and more held layers by 0.09 eV (6.0%), where the percentages are of those energies' mean size. The film is taken to be this form of the crystal, though it may grow in another, or be amorphous. The clean slab has no moment in rev-vdW-DF2, but r²SCAN+rVV10 has a magnetic state that is 5 meV an atom lower, which isn't used.", "method": "Plane-wave PAW DFT in our DFT code. rev-vdW-DF2 made the structures and vibrations, from starts that learned potentials proposed, and r²SCAN+rVV10, optB88-vdW and RPBE are single points on those structures. optB88-vdW is close kin to rev-vdW-DF2, so their agreement shows little, and RPBE has no dispersion, so it binds large fragments too weakly. A star marks what is adsorbed. Each fragment is alone in its cell on a clean face, where a film that grows is crowded and rough. Energies are electronic, with no zero-point energy unless they say so. The slab is Al48Ti36, with its lowest 48 atoms held, in a cell of 1.37 nm² by 25 Å, with a dipole correction. Its k-mesh is 2×2 shifted for structures and 3×3 for energies, which are extrapolated from a Gaussian smearing of 0.2 eV. Each energy had a search for lower electronic states. rev-vdW-DF2's also tested for a magnet, and the other methods have spin only where it found one. Wavenumbers are with the slab held still, so by the reduced mass the stretch of a bond to one of its atoms is too low, by up to about half where that atom is much the lighter. Reactants and products are each at their lowest found, and apart, from runs that aren't among those timed here. Free molecules and solids were relaxed in rev-vdW-DF2 too, in cells and meshes of their own, and each method has one cutoff for them and the slab. Atoms count as bonded within 1.22 times the sum of their covalent radii plus 0.1 Å, and hollows of different stacking aren't told apart.", "search": "The learned potential PET-MAD began 18 scans and 40 guesses with the bonds half made, and refined the lowest, which it also tried at 24 other places. Another learned potential climbed from 32 copies of the lowest tops. DFT tried 2 of the lowest paths, and a lower one may exist. Moves between sites and conformers are taken to be faster than the step. One calculator jumped between all these structures, which is the likely cause of any warning on its trajectory's energy.", "known_errors": ["Against 15 barriers of small molecules on Ru, Rh, Ir and NiAl, derived from measurements (three are those of functionals that match molecular beams, one of them RPBE), the mean absolute error was 0.41 eV (46% of the mean size) in rev-vdW-DF2, 0.50 (55%) in r²SCAN+rVV10, 0.35 (39%) in optB88-vdW and 0.16 (18%) in RPBE. On average rev-vdW-DF2 put the 7 from the gas 0.56 eV (77%) too low, the 5 splittings on the surface 0.29 eV (31%) too low and the 3 recombinations 0.28 eV (22%) too high. In rev-vdW-DF2, 29 differences between them of over 0.2 eV (0.87 on average) were 58% off, and 86% had the right sign. So rev-vdW-DF2 missed our pass mark (0.2 eV and 25%, with differences under 50% off and 85% right in sign). RPBE met it. Trends between faces are barely tested. No measured case had a halogen, a precursor or a large ligand, or was on Mo or a silicide.", "In all 26 whole reactions that were checked against tabulated enthalpies (of metal halides, carbonyls and RuO₄), all four methods put the way from the gaseous precursor to the film too far uphill, by a mean 1.6 to 1.9 eV a molecule (47% to 57% of the mean size). Their spread doesn't show this error, and how it's shared among the steps is unknown.", "A random 162 steps were searched again on PET-MAD alone, about three times as hard and from another seed. In rev-vdW-DF2 its top was over 0.1 eV lower (about 14% of a typical barrier) in 24, and that much higher in 11. Only 10 of the lower ones were converged saddles that lead to the products, and those were at most 0.5 eV lower.", "As a test of the program alone, VASP made r²SCAN+rVV10 single points on the same structures for 1099 steps of smaller fragments without spin. Its barriers differed from our DFT code's by a mean 0.004 eV (0.6% of their mean size), and by at most 0.03."], "outcome": "The top is a saddle that was converged on DFT's forces, with a negative curvature along its mode. DFT relaxations from its two sides gave the structures before and after it. Those could stop at 0.05 eV/Å, so either may be a shelf and no true minimum.", "top_above_the_reactants_eV": {"rev-vdW-DF2": 0.07, "r²SCAN+rVV10": 0.1, "optB88-vdW": 0.08, "RPBE": 0.09, "range": "0.03 eV, of values near zero (0.03 eV without RPBE)"}, "top_above_the_free_molecule_eV": {"rev-vdW-DF2": -2.04, "r²SCAN+rVV10": -2.13, "optB88-vdW": -2.02, "RPBE": -1.16, "range": "0.97 eV, 53% of their mean size (0.11 eV without RPBE)", "signs": "agree"}, "reaction_energy_eV": {"rev-vdW-DF2": 0.03, "r²SCAN+rVV10": 0.06, "optB88-vdW": 0.03, "RPBE": -0.03, "range": "0.09 eV, of values near zero (0.03 eV without RPBE)", "signs": "too near zero to tell"}, "rates": {"about": "By transition-state theory, at kT/h over the highest in free energy of the top and the two sides, with no tunnelling, diffusion or count of equivalent paths. Where two fragments meet, a constant is per site, and is to be multiplied by both coverages. The adsorbate's atoms vibrate harmonically on a rigid slab, with imaginary modes and those under 50 cm⁻¹ raised to that, which understates the entropy of what is loosely bound.", "°C": [200, 300, 400], "forward": {"rev-vdW-DF2_zero_point_change_to_the_top_eV": -0.01, "rev-vdW-DF2_prefactor_over_the_top_at_300_°C_per_s": "3.0e+12", "log10_rate_constant_per_s": {"rev-vdW-DF2": [11.7, 11.9, 12.0], "r²SCAN+rVV10": [11.5, 11.7, 11.8], "optB88-vdW": [11.7, 11.9, 12.0], "RPBE": [11.6, 11.8, 11.9], "range": [0.2, 0.2, 0.2], "range_without_RPBE": [0.2, 0.2, 0.2]}}, "backward": {"rev-vdW-DF2_zero_point_change_to_the_top_eV": 0.0, "rev-vdW-DF2_prefactor_over_the_top_at_300_°C_per_s": "1.4e+12", "log10_rate_constant_per_s": {"rev-vdW-DF2": [11.7, 11.8, 11.8], "r²SCAN+rVV10": [11.7, 11.8, 11.8], "optB88-vdW": [11.7, 11.8, 11.8], "RPBE": [10.9, 11.2, 11.3], "range": [0.8, 0.6, 0.5], "range_without_RPBE": [0.0, 0.0, 0.0]}}, "from_the_gas": {"about": "Of an ideal gas that is trapped at every collision, and then either leaves or takes this step, on 15 sites a nm².", "collisions_per_site_and_s_at_10_Pa": [4900.0, 4500.0, 4100.0], "log10_chance_per_collision": {"rev-vdW-DF2": [0.0, 0.0, 0.0], "r²SCAN+rVV10": [0.0, 0.0, 0.0], "optB88-vdW": [0.0, 0.0, 0.0], "RPBE": [0.0, 0.0, 0.0], "range": [0.0, 0.0, 0.0], "range_without_RPBE": [0.0, 0.0, 0.0]}}}, "in_rev-vdW-DF2": {"apart": {"AlBr3*": "Al to 4 Al and 1 Ti; Br to 1 Al (×3)", "AlBr2*": "Al to 4 Al and 1 Ti; Br to 1 Al (×2)", "Br*": "Br to 2 Al"}, "along_the_path": {"before": {"eV_against_the_top_on_the_structures_mesh": -0.07, "parting_Al1–Br3_Å": 2.58, "bonded": "Al to 4 Al and 1 Ti; Br to 1 Al (×3)"}, "top": {"eV_against_the_top_on_the_structures_mesh": 0.0, "parting_Al1–Br3_Å": 3.06, "bonded": "Al to 4 Al and 1 Ti; Br to 1 Al (×3)"}, "after": {"eV_against_the_top_on_the_structures_mesh": -0.08, "parting_Al1–Br3_Å": 3.71, "bonded": "Al to 4 Al and 1 Ti; Br to 1 Al (×2); Br to 2 Al"}}, "at_the_top": {"bonds_to_the_slab_Å": {"Al1–Ti(s)": [2.6], "Al1–Al(s)": [2.8, 2.84, 2.87, 2.95], "Br2–Al(s)": [2.74], "Br3–Al(s)": [2.49], "Br4–Al(s)": [2.75]}, "own_bonds_Å": {"Al1–Br2": 2.42, "Al1–Br4": 2.43}, "bader_charge_e": -1.44, "bader_charges_e": {"Al1": 0.89, "Br2": -0.79, "Br3": -0.76, "Br4": -0.79}, "work_function_eV": {"clean": 4.29, "with_it": 4.75}, "d_band_centre_of_the_bonded_atoms_when_clean_eV": 1.13, "largest_move_of_a_slab_atom_Å": 0.15, "wavenumbers_cm-1": "46i 31 37 52 63 84 90 125 128 158 321 337", "structure_Å": "Al1 0.00 0.00 1.35; Br2 1.75 -0.89 2.77; Br3 -1.87 -2.20 2.37; Br4 -1.32 1.49 2.74; Ti(s) 0.02 0.10 -1.25; Al(s) 2.12 1.51 -0.03; Al(s) -2.08 1.53 0.10; Al(s) -2.12 -1.30 0.07; Al(s) 2.18 -1.31 0.09"}}, "notes": ["No barrier was sought between the gas and its adsorbed state."], "run_times": ["a search for a fragment's poses with the learned potential PET-MAD (88 atoms): 1,295 s on 16 vCPUs (Intel Xeon).", "a search for a step's saddles with the learned potential PET-MAD (88 atoms): 989 s on 16 vCPUs (Intel Xeon).", "rev-vdW-DF2 search for a saddle and its ends in our DFT code, with the learned potential PET-MAD choosing the steps, 2 runs (88 atoms): 210 to 256 s each on 16 vCPUs (AMD EPYC).", "rev-vdW-DF2 relaxation of a slab in our DFT code (84 atoms): 24 s on 16 vCPUs (AMD EPYC).", "rev-vdW-DF2 single point on a slab in our DFT code, with a search for lower electronic states, 3 runs (84 to 88 atoms): 22 to 290 s each on 16 vCPUs (AMD EPYC).", "r²SCAN+rVV10 single point on a slab in our DFT code, with a search for lower electronic states, 2 runs (84 to 88 atoms): 85 to 127 s each on 16 vCPUs (AMD EPYC).", "optB88-vdW single point on a slab in our DFT code, with a search for lower electronic states, 2 runs (84 to 88 atoms): 35 to 46 s each on 16 vCPUs (AMD EPYC).", "RPBE single point on a slab in our DFT code, with a search for lower electronic states, 2 runs (84 to 88 atoms): 26 to 35 s each on 16 vCPUs (AMD EPYC).", "searches for saddles and their ends with a learned potential, and not DFT (88 atoms): 42 s on one shared H100.", "rev-vdW-DF2 force constants of an adsorbate by finite differences in our DFT code (88 atoms): 397 s on 16 vCPUs (Intel Xeon)."]}